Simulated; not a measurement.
{"formula": "ScPd8Sb2", "space_group": "C2/m", "property": "Mössbauer parameters", "of": {"nucleus": "121Sb"}, "method": {"name": "r²SCAN", "program": "dft", "known_error": "In our tests its isomer shifts missed 16 measured ones by 0.5 mm/s on average, and its quadrupole couplings missed 83 measured ones of various elements, three of them Sb's, by 10% in the median."}, "notes": ["The parameters are for atoms at rest. Velocities are for the γ ray of 37.13 keV. The coupling is eQVzz, for the ground level's tabulated quadrupole moment Q of −543 mb (Stone, IAEA, INDC(NDS)-0833, 2021).", "The isomer shift is against InSb, from the density at the nucleus by a straight line that is fitted to the measured shifts of 16 sites. In our tests that line put InSb itself at +0.47 mm/s, and not at zero. How well it ranks similar crystals hasn't been tested.", "Spin–orbit coupling is left out, which can move the gradients at and beside Sb. In our tests it moved some heavy elements' by next to nothing, and Bi's in Bi₂Se₃ by over half."], "values": {"sites": {"Sb": {"isomer_shift_mm_per_s": 0.95, "quadrupole_coupling_mm_per_s": 3.79, "Vzz_1e21_V_per_m2": -8.65, "asymmetry": 0.48, "Vzz_axis": "towards a neighbouring Pd"}}}, "structure": {"cell": {"a": 14.812, "b": 4.081, "c": 6.542, "beta": 112.03}, "sites": [["Sc", "2a", 0, 0, 0], ["Pd", "4i", 0.0891, 0, 0.4554], ["Pd", "4i", 0.1746, 0, 0.929], ["Pd", "4i", 0.3504, 0, 0.7814], ["Pd", "4i", 0.4646, 0, 0.2542], ["Sb", "4i", 0.3026, 0, 0.3338]], "relaxed_in": "r²SCAN", "starting_structure": "a calculated one from the Alexandria database"}, "ground_state": {"method": "r²SCAN", "program": "dft", "energy_above_hull_meV_per_atom": 51, "magnetic_order": "none"}, "notes_on_the_results": {"notes": ["By Löwdin's projections, Sb's valence shell holds 1.59 s and 3.29 p electrons, of which the p orbital along the axis of Vzz holds 1.16 electrons, and the two across it 1.07 each on average. These counts move charge from anions to cations, so they compare only between sites with like neighbours, and to about 0.03 electron. In our tests an imbalance of under 0.2 electron followed the gradient poorly. In a few test crystals an s electron was worth about −19 mm/s of shift, and a p electron +1."]}, "run_times": {"this_property": ["r²SCAN single point with electric field gradients, 2 runs (11 atoms): 21 s (512 k-points) and 36 s (1,080 k-points) on 16 vCPUs (Intel Xeon).", "r²SCAN single point (11 atoms, 512 k-points): 26 s on 16 vCPUs (Intel Xeon).", "Together these used 22 vCPU-minutes."]}}